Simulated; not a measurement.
{"formula": "Ba2BrCl3", "space_group": "P-4m2", "property": "refractive index and optical absorption", "method": {"name": "r²SCAN+rVV10 by independent particles, moved to HSE06's gap, without excitons, local fields, phonons or spin–orbit coupling", "program": "dft", "known_error": "In our tests on 54 crystals with direct gaps over 1.2 eV, it missed the refractive index measured below the gap by 3% on average, while Abbe numbers were about a quarter too high, and absorption near the edge was often only half the measured."}, "notes": ["The onsets rest on HSE06's gap, which is too narrow in such halides, and leave out excitons, which lower a real edge and so take back part of that error. In our tests on five, that gap lay from 1.5 eV under the measured edge of absorption to 0.3 above it.", "The remaining notes are on the crystal's structure and ground state.", "The gap of a halide in r²SCAN+rVV10 is typically 25 to 35% too narrow, by our tests."], "caution": "Some of these results are doubtful; see the notes after them.", "values": {"refractive_index_at_long_wavelengths": 1.72, "electronic_permittivity": 2.96, "refractive_index_at_589_nm": 1.74, "refractive_index_at_589_nm_by_polarisation": {"across c": 1.74, "along c": 1.75}, "birefringence_at_long_wavelengths": 0.001, "birefringence_at_589_nm": 0.001, "abbe_number": 44, "onset_of_direct_absorption_at_1_per_μm_eV": 6.65, "onset_above_band_gap_eV": 0.26, "onset_of_direct_absorption_at_10_per_μm_eV": 7.08, "direct_absorption_at_589_nm_per_μm": 0, "efficiency_of_an_ideal_solar_cell_0.5_μm_thick_by_direct_absorption_percent": 0.0}, "structure": {"cell": {"a": 5.224, "c": 7.391}, "sites": [["Ba", "2g", 0, 0.5, 0.2574], ["Br", "1a", 0, 0, 0], ["Cl", "1b", 0.5, 0.5, 0], ["Cl", "1c", 0.5, 0.5, 0.5], ["Cl", "1d", 0, 0, 0.5]], "relaxed_in": "r²SCAN+rVV10", "starting_structure": "a calculated one from the Open Quantum Materials Database"}, "ground_state": {"method": "r²SCAN+rVV10", "program": "dft", "energy_above_hull_meV_per_atom": 46, "magnetic_order": "none"}, "notes_on_the_results": {"notes": ["Every transition is moved up by 0.88 eV, which makes the least direct gap 6.45 eV, as in HSE06. The band gap in HSE06 is 6.39 eV, and without phonons nothing is absorbed between the two.", "The transition across r²SCAN+rVV10's least direct gap, at M, is weak: its Kane energy 2|p|²/m is 0.04 eV, as a mean over polarisations (0.00 across c and 0.12 along c). Several states lie at each end, and the Kane energy is summed over those at one end. The first transition at that point whose mean Kane energy is 1 eV or more lies 1.33 eV higher.", "The polarisations' onsets lie close together: their spread, from where one reaches 1 per μm to where all do, is 0.02 eV.", "Up to 13 eV, the mean ε₂, smoothed by 0.1 eV, has peaks of 6.8 at 8.9 eV and 4.1 at 10.4 eV.", "Spin–orbit coupling, which is left out, narrows the band gap by 0.08 eV, and may move the onsets by as much."]}, "run_times": {"this_property": ["HSE06 single point (6 atoms, 32 k-points): 7 s on 16 vCPUs (Intel Xeon).", "r²SCAN+rVV10 single point with independent-particle optics (6 atoms, 96 k-points, 48-point k-mesh for the optics, 73 bands, k·p interpolation between the k-points): 35 s on 4 vCPUs (Intel Xeon).", "r²SCAN+rVV10 single point with independent-particle optics (6 atoms, 96 k-points, 1 k-point for the optics, 32 empty bands): 20 s on 4 vCPUs (Intel Xeon).", "Together these used 5.5 vCPU-minutes."]}}